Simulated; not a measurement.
{"formula": "SrSnS3", "space_group": "Cmcm", "property": "effective masses", "method": {"name": "r²SCAN without spin–orbit coupling or phonons, as the bare bands' conductivity masses, averaged over each edge's carriers at 300 K", "program": "The DFT code and BoltzTraP2 26.3.1"}, "notes": ["A carrier's mass is the harmonic mean over directions.", "The distance to the next band is the least at one k-point, among the states within 0.1 eV of the edge."], "caution": "Some of these results are doubtful; see the notes after them.", "values": {"electron_mass_mₑ": 0.2, "electron_masses_by_direction_mₑ": {"along a": 0.16, "along b": 0.19, "along c": 0.28}, "electron_density_of_states_mass_mₑ": 0.19, "effective_density_of_conduction_states_at_300_K_per_cm3": 2.1e+18, "conduction_bottom_at": "Γ", "distance_to_the_next_conduction_band_eV": 1.75, "hole_mass_mₑ": 1.1, "hole_masses_by_direction_mₑ": {"along a": 0.5, "along c": 1.9, "along b": 3.2}, "hole_density_of_states_mass_mₑ": 1.4, "effective_density_of_valence_states_at_300_K_per_cm3": 4.1e+19, "valence_top_at": "Γ", "distance_to_the_next_valence_band_eV": 0.17}, "structure": {"cell": {"a": 3.822, "b": 12.691, "c": 9.529}, "sites": [["Sr", "4c", 0, 0.2521, 0.25], ["Sn", "4a", 0, 0, 0], ["S", "4c", 0, 0.9288, 0.25], ["S", "8f", 0, 0.364, 0.5445]], "relaxed_in": "r²SCAN", "starting_structure": "a calculated one from the Alexandria database"}, "ground_state": {"method": "r²SCAN", "program": "dft", "energy_above_hull_meV_per_atom": 58, "magnetic_order": "none"}, "notes_on_the_results": {"notes": ["The gap of these bands, 0.60 eV, is well under HSE06's with spin–orbit coupling, 1.08, so a light band's mass is probably too light.", "The remaining notes are on the crystal's structure and ground state.", "Another structure of this formula, one from the Materials Project in space group Pnma, lies 54 meV per atom below the crystal.", "At its size, the gap in r²SCAN is typically 20 to 40% too narrow, by our tests, and can be under half the real one."], "on_the_method": {"known_error": "These bands' gap is far from HSE06's, which our tests don't cover, and a light band's mass can then be off by a factor of two or more."}}, "run_times": {"this_property": ["r²SCAN single point with band energies, 2 runs (10 atoms, 120 k-points): 20 s (bands at 66 k-points) and 20 s (bands at 77 k-points) on 4 vCPUs (AMD EPYC).", "r²SCAN single point with band energies, 4 runs (10 atoms, 120 k-points): from 9 s (bands at 202 k-points) to 13 s (bands at 320 k-points) on 16 vCPUs, summing to 43 s.", "BoltzTraP2, band interpolation and Boltzmann transport (10 atoms, 4 bands, 572 irreducible k-points): 23 s on 4 vCPUs (AMD EPYC).", "Together these used 16 vCPU-minutes."]}}